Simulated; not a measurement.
{"formula": "CsK4AgP2", "space_group": "P6_3/mmc", "property": "effective masses", "method": {"name": "r²SCAN+rVV10 without spin–orbit coupling or phonons, as the bare bands' conductivity masses, averaged over each edge's carriers at 300 K", "program": "The DFT code and BoltzTraP2 26.3.1", "known_error": "We have no test on bands as narrow as its holes', whose masses depend strongly on the functional, and whose real carriers often hop as small polarons, while in our tests the electrons' masses of 12 semiconductors were 8% off HSE06's."}, "notes": ["A carrier's mass is the harmonic mean over directions.", "The distance to the next band is the least at one k-point, among the states within 0.1 eV of the edge."], "caution": "The crystal's structure or ground state is in some doubt; see the notes after the results.", "structure": {"cell": {"a": 5.743, "c": 18.777}, "sites": [["Cs", "2c", "1/3", "2/3", 0.25], ["K", "4e", 0, 0, 0.1375], ["K", "4f", "1/3", "2/3", 0.0487], ["Ag", "2d", "1/3", "2/3", 0.75], ["P", "4f", "1/3", "2/3", 0.6206]], "relaxed_in": "r²SCAN+rVV10", "starting_structure": "a calculated one, made by putting other elements into a structure from the Materials Project or the Crystallography Open Database and relaxing it with the learned potential PET-OMat"}, "values": {"electron_mass_mₑ": 0.27, "electron_masses_by_direction_mₑ": {"in the ab plane": 0.32, "along c": 0.2}, "electron_density_of_states_mass_mₑ": 0.28, "effective_density_of_conduction_states_at_300_K_per_cm3": 3.7e+18, "conduction_bottom_at": "Γ", "distance_to_the_next_conduction_band_eV": 0.77, "hole_mass_mₑ": 6.8, "hole_masses_by_direction_mₑ": {"in the ab plane": 6.0, "along c": 9.7}, "hole_density_of_states_mass_mₑ": 15, "effective_density_of_valence_states_at_300_K_per_cm3": 1.4e+21, "valence_top_at": "M", "distance_to_the_next_valence_band_eV": 0.0}, "ground_state": {"method": "r²SCAN+rVV10", "program": "dft", "energy_above_hull_meV_per_atom": 8, "magnetic_order": "none"}, "notes_on_the_results": {"notes": ["The remaining notes are on the crystal's structure and ground state.", "At its size, the gap in r²SCAN+rVV10 is typically 20 to 40% too narrow, by our tests, and can be under half the real one."]}, "run_times": {"this_property": ["r²SCAN+rVV10 single point with band energies, 5 runs (16 atoms, 72 k-points): from 8 s (bands at 16 k-points) to 39 s (bands at 320 k-points) on 16 vCPUs (Intel Xeon), summing to 2.0 min.", "r²SCAN+rVV10 single point with band energies, 2 runs (16 atoms, 72 k-points): 21 s (bands at 3 k-points) and 23 s (bands at 1 k-point) on 4 vCPUs (Intel Xeon).", "BoltzTraP2, band interpolation and Boltzmann transport (16 atoms, 8 bands, 100 irreducible k-points): 15 s on 4 vCPUs (AMD EPYC).", "Together these used 36 vCPU-minutes."]}}